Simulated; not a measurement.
{"formula": "Ge", "space_group": "Fd-3m", "property": "self-trapping of a carrier as a small polaron", "of": {"carrier": "hole"}, "method": {"name": "r²SCAN supercell at one k-point, searched from several distortions in PBEsol, with the carrier's self-interaction avoided by taking its energy from an orbital of the distorted, neutral cell and its forces from a run with a twentieth of it", "program": "VASP 6.6.1, with our DFT code for the permittivities", "known_error": "In 34 cases in oxides and halides, of which only three were free holes, it agreed with measurement on whether a carrier traps itself."}, "values": {"trapping_energy_eV": 0.0}, "structure": {"origin_choice": 2, "cell": {"a": 15.249}, "sites": [["Ge", "8a", 0.125, 0.125, 0.125], ["Ge", "32e", 0.2169, 0.2169, 0.2169], ["Ge", "96g", 0.0674, 0.0674, 0.3704]], "relaxed_in": "r²SCAN", "starting_structure": "a calculated one from the Materials Project"}, "ground_state": {"method": "r²SCAN", "program": "our DFT code", "energy_above_hull_meV_per_atom": 45, "magnetic_order": "none"}, "notes_on_the_results": {"notes": ["The supercell has 68 atoms, and its images lie 10.8 Å apart. In that cell, at one mean-value k-point, away from Γ, VASP relaxed two starting distortions with PBEsol, in which none bound the hole, and then the likeliest of them with r²SCAN. In r²SCAN, at that k-point, the undistorted cell's highest filled orbital is 100% on Ge, counting only what lies within spheres about the atoms.", "No self-trapped hole was found. From the likeliest starting structure it spread too far to count as localised in both functionals, even when the forces that it exerts on the atoms were artificially increased. So the trapping energy is given as 0. A large polaron, wider than the cell, isn't ruled out.", "The remaining notes are on the crystal's structure and ground state.", "Another structure of this formula, a measured one (COD 9011999) in space group Fd-3m too but with its atoms arranged differently, lies 44 meV per atom below the crystal.", "At its size, the gap in r²SCAN is typically 20 to 40% too narrow, by our tests, and can be under half the real one."]}, "run_times": {"this_property": ["Our DFT code, r²SCAN single point (34 atoms, 16 k-points): 17 s on 4 vCPUs (AMD EPYC).", "Our DFT code, r²SCAN DFPT Γ-point phonons, permittivity and Born charges with their ground state (34 atoms, 3×3×3 k-mesh, 4×4×4 k-mesh for the density and further k-points of its own for the field's response): 4.8 min on 16 vCPUs (AMD EPYC)."]}}